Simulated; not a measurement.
{"formula": "CsGdSe4", "space_group": "P4/nbm", "property": "effective masses", "method": {"name": "r²SCAN+rVV10 without spin–orbit coupling or phonons, as the bare bands' conductivity masses, averaged over each edge's carriers at 300 K", "program": "The DFT code and BoltzTraP2 26.3.1", "known_error": "We have no test on magnets, whose masses depend strongly on the functional."}, "notes": ["A carrier's mass is the harmonic mean over directions.", "The distance to the next band is the least at one k-point, among the states within 0.1 eV of the edge.", "Spin–orbit coupling on its heavy atoms can change the masses markedly.", "The moments are held in their order, which a real crystal may have lost at 300 K. Another order, even of nearly the same energy, can halve or double a heavy mass.", "Values are capped at 50 mₑ. A heavier mass is only rough, and the interpolation's noise can make it far too light.", "Coordinates of k are in the reciprocal axes of the conventional cell.", "The remaining notes are on the crystal's structure and ground state.", "r²SCAN+rVV10 can choose the wrong magnetic order, or give one to a crystal that really has none."], "caution": "The crystal's structure or ground state is in some doubt; see the notes after the results.", "values": {"electron_mass_mₑ": 0.54, "electron_masses_by_direction_mₑ": {"in the ab plane": 0.38, "along c": 2.9}, "electron_density_of_states_mass_mₑ": 2.1, "effective_density_of_conduction_states_at_300_K_per_cm3": 7.5e+19, "conduction_bottom_at": "near k = (0.28, 0.28, 0.01)", "distance_to_the_next_conduction_band_of_its_spin_eV": 0.25, "hole_mass_mₑ": 0.53, "hole_masses_by_direction_mₑ": {"in the ab plane": 0.35, "along c": "over 50"}, "hole_density_of_states_mass_mₑ": 1.2, "effective_density_of_valence_states_at_300_K_per_cm3": 3.5e+19, "valence_top_at": "Γ", "distance_to_the_next_valence_band_of_its_spin_eV": 0.63}, "structure": {"origin_choice": 2, "cell": {"a": 6.299, "c": 8.935}, "sites": [["Cs", "2a", 0.25, 0.25, 0], ["Gd", "2b", 0.25, 0.25, 0.5], ["Se", "8m", 0.1153, 0.8847, 0.3073]], "relaxed_in": "r²SCAN+rVV10", "starting_structure": "a calculated one, made by putting other elements into a structure from the Materials Project or the Crystallography Open Database and relaxing it with the learned potential PET-OMat"}, "ground_state": {"method": "r²SCAN+rVV10", "program": "dft", "energy_above_hull_meV_per_atom": 0, "magnetic_order": "antiferromagnetic"}, "notes_on_the_results": {"notes": ["Holes, whose edge lies at Γ: 0.35 mₑ in the ab plane and 190 along c, with a harmonic mean of 0.53. Their density-of-states mass, with all bands and valleys, is 1.24 mₑ. At the edge's own wavevector, the next band of its spin lies 0.72 eV lower. Among the states within 0.1 eV of the edge, that vertical distance falls to about 0.63 eV.", "The remaining notes are on the crystal's structure and ground state.", "At its size, the gap in r²SCAN+rVV10 is typically 20 to 40% too narrow, by our tests, and can be under half the real one."]}, "run_times": {"this_property": ["r²SCAN+rVV10 single point with band energies, 7 runs (12 atoms, 108 k-points, spin-polarised): from 11 s (bands at 24 k-points) to 1.7 min (bands at 242 k-points) on 16 vCPUs, summing to 7.2 min.", "BoltzTraP2, band interpolation and Boltzmann transport (12 atoms, 10 bands, 623 irreducible k-points): 10 s on 4 vCPUs (Intel Xeon).", "Together these used 1.9 vCPU-hours."]}}